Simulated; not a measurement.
{"formula": "GeS2", "space_group": "P4_2/nmc", "property": "Raman spectrum", "method": {"name": "harmonic modes at Γ, from force constants by displacements in r²SCAN+rVV10, and Born charges and Raman tensors by perturbation theory in r²SCAN, with Placzek's formula for a powder's areas at 532 nm and 300 K, off resonance", "program": "The DFT code, with our own scripts for the modes, their symmetries and their areas", "known_error": "In our tests on 40 insulators, half of 110 measured Raman lines were met within 1.4%, and nine in ten within 7%; the line of largest area was the one that is measured strongest in 8 of 10 crystals (whose spectra we took from memory), and no efficiency was set against a measured one."}, "notes": ["Strongest means of largest area. Widths aren't calculated, and a narrow line may stand taller.", "Only a few kinds of bond are examined in naming a mode's motion, so it may also stretch others.", "The remaining notes are on the crystal's structure and ground state.", "A real form can lie above another if it is made at high pressure or temperature. DFT can also misrank two forms, as r²SCAN puts rutile above anatase, and hcp Co above bcc.", "The gap in r²SCAN+rVV10 is typically 20 to 30% too narrow, by our tests."], "caution": "Some of these results are doubtful; see the notes after them.", "structure": {"origin_choice": 2, "cell": {"a": 3.476, "c": 11.006}, "sites": [["Ge", "2a", 0.75, 0.25, 0.75], ["S", "4d", 0.25, 0.25, 0.1221]], "relaxed_in": "r²SCAN+rVV10", "starting_structure": "a calculated one from the Materials Project"}, "values": {"lines_allowed_by_symmetry": 6, "strongest_line_cm-1": 356, "strongest_line_percent_of_area": 68, "strongest_line_efficiency_1e-9_per_cm_per_sr": 3300, "total_efficiency_1e-9_per_cm_per_sr": 4900, "lines": [{"frequency_cm-1": 41, "symmetry": "Eg", "area_percent_of_strongest": null, "kinetic_energy_and_motion": "Ge 57%, S 43%"}, {"frequency_cm-1": 57, "symmetry": "B1g", "area_percent_of_strongest": "<1", "kinetic_energy_and_motion": "Ge 54%, S 46%"}, {"frequency_cm-1": 136, "symmetry": "Eg", "area_percent_of_strongest": 32, "kinetic_energy_and_motion": "S 83%, Ge 17%"}, {"frequency_cm-1": 345, "symmetry": "Eg", "area_percent_of_strongest": 13, "kinetic_energy_and_motion": "S 74%, Ge 26%; stretches Ge–S"}, {"frequency_cm-1": 356, "symmetry": "A1g", "area_percent_of_strongest": 100, "kinetic_energy_and_motion": "S 100%"}, {"frequency_cm-1": 463, "symmetry": "B1g", "area_percent_of_strongest": 2, "kinetic_energy_and_motion": "S 54%, Ge 46%; stretches Ge–S"}], "optical_modes_by_where_symmetry_allows_them": {"Raman": "A1g + 2B1g + 3Eg", "infrared": "A2u + 2Eu", "neither Raman nor infrared": "B2u"}, "mean_electronic_permittivity": 5.63}, "ground_state": {"method": "r²SCAN+rVV10", "program": "dft", "energy_above_hull_meV_per_atom": 26, "magnetic_order": "none"}, "notes_on_the_results": {"notes": ["Its lines under 50 cm⁻¹ aren't counted among the strongest, in the shares or in the efficiencies. They lie close to the laser's own line, and their areas go nearly as the inverse square of an unsure frequency. As calculated, and in percent of the strongest line above 50 cm⁻¹, the area is under 1 at 41 cm⁻¹.", "In the vibration at 356 cm⁻¹, with the largest move of an atom taken as 0.1 Å, the first-order changes of length include +0.06 Å for Ge–S (2.24 Å long).", "With a least direct gap of only 1.73 eV in r²SCAN+rVV10, the Raman strengths are rough, and in our test a gap of 1.2 eV gave ZnO the wrong strongest line. They grow fast as a gap narrows, so any error in the gap shows in them, and a laser of 2.33 eV that is near the real gap, or above it, gives other strengths, by resonance.", "A separate calculation of its harmonic spectrum, by frozen waves, found no imaginary mode at its own wavevectors.", "The remaining notes are on the crystal's structure and ground state.", "The crystal lies 26 meV per atom above another structure of this formula, a measured one (COD 1528803) in space group I-42d, whose strongest bonds, judged by their lengths, form a three-dimensional network."]}, "run_times": {"this_property": ["r²SCAN+rVV10 finite-difference Γ-point phonons with their ground state (6 atoms, 128 k-points): 15 s on 16 vCPUs (Intel Xeon).", "r²SCAN DFPT permittivity and Born charges with their ground state (6 atoms, 128 k-points, 432-point k-mesh for the density and further k-points of its own for the field's response): 62 s on 4 vCPUs (AMD EPYC).", "r²SCAN DFPT Raman tensors and χ⁽²⁾ with their ground state (6 atoms, 98 k-points, 576-point k-mesh for the density and further k-points of its own for the field's response): 99 s on 16 vCPUs (AMD EPYC).", "Together these used 35 vCPU-minutes."]}}